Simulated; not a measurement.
{"formula": "Ba4Zr3S10", "space_group": "I4/mmm", "property": "thermal expansion", "method": {"name": "harmonic phonons by finite displacements in r²SCAN+rVV10", "program": "Our DFT code for the forces and phonopy 4.13 for the interpolation, with our own scripts for the force constants and sums", "known_error": "In our tests of r²SCAN, 11 of 136 crystals with a measured structure had an imaginary mode, and in 7 crystals whose lowest mode was at 20i to 73i cm⁻¹, VASP's lay within 9 cm⁻¹ of it."}, "notes": ["Wavevectors q are in the reciprocal axes of the conventional cell."], "caution": "The crystal's structure or ground state is in some doubt; see the notes after the results.", "structure": {"cell": {"a": 5.001, "c": 35.61}, "sites": [["Ba", "4e", 0, 0, 0.3001], ["Ba", "4e", 0, 0, 0.4322], ["Zr", "2a", 0, 0, 0], ["Zr", "4e", 0, 0, 0.143], ["S", "4c", 0, 0.5, 0], ["S", "4e", 0, 0, 0.0705], ["S", "4e", 0, 0, 0.2132], ["S", "8g", 0, 0.5, 0.1392]], "relaxed_in": "r²SCAN+rVV10", "starting_structure": "a calculated one from the Materials Project"}, "values": {"mean_linear_expansion_at_300_K_1e-6_per_K": null}, "ground_state": {"method": "r²SCAN+rVV10", "program": "our DFT code", "energy_above_hull_meV_per_atom": 13, "magnetic_order": "none"}, "notes_on_the_results": {"notes": ["No expansion was calculated, since the quasi-harmonic approximation needs every phonon to be real.", "There are imaginary modes at 2 of the 4 wavevectors that were calculated. The lowest calculated mode is 86i cm⁻¹ at q = (1/2, 1/2, 0). It has 100% of its kinetic energy on S, and moves the atoms mostly perpendicular to c. S moves furthest. So the crystal would distort at 0 K, unless zero-point motion prevents it. Heat can make such a structure stable, which harmonic phonons can't show.", "The remaining notes are on the crystal's structure and ground state.", "At its size, the gap in r²SCAN+rVV10 is typically 20 to 40% too narrow, by our tests, and can be under half the real one."]}, "run_times": {"this_property": ["Our DFT code, r²SCAN+rVV10 single point, 52 runs: from 14 s (17 atoms, 200 k-points) to 96 s (34 atoms, 100 k-points) on 16 vCPUs (AMD EPYC), summing to 55 min.", "Our DFT code, r²SCAN DFPT permittivity and Born charges with their ground state (17 atoms, 49 k-points, 200-point k-mesh for the density and further k-points of its own for the field's response): 78 s on 16 vCPUs (AMD EPYC).", "phonopy, phonon spectrum and thermal properties from given force constants (17 atoms): 8 s on 4 vCPUs (Intel Xeon).", "phonopy, phonon density of states from given force constants (17 atoms): 3 s on 4 vCPUs (Intel Xeon).", "Together these used 15 vCPU-hours."]}}